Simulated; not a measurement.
{"property": "hyperfine couplings of a paramagnetic defect, as ESR and ENDOR would see them", "host": "4H-SiC", "formula": "SiC", "defect": "B on a site of C next to Be on a site of Si", "symbol": "B_C–Be_Si", "charge": 0, "spin_S": "1/2", "lies_on": "the hexagonal site of Si and the quasi-cubic site of C", "method": "Every coupling is calculated by DFT, and not measured, in the plane-wave PAW program VASP 6.6.1 (a patched build), with the tensors as in Szász, Hornos, Marsman and Gali (Phys. Rev. B 88, 075202). Each is under its method's name: the screened hybrid HSE06; DD-PBE0, an unscreened hybrid with a share of 1/ε∞ = 0.151 of exact exchange (with ε∞ from r²SCAN in our DFT code); the meta-GGA r²SCAN; or the GGA PBEsol. With less exact exchange a trapped carrier tends to spread further. The cell has 160 sites, on r²SCAN's lattice from our DFT code, with the Γ point alone, a cutoff of 400 eV and the PAW files B, Be_sv, C and Si_GW. The starting structure and the spin came from an earlier search over sites, shapes and spins, in r²SCAN and HSE06 in our DFT code. HSE06 relaxed it at that spin, aiming at forces under 0.05 eV/Å. Each method was then made self-consistent at that one structure and spin, from HSE06's orbitals. To show the one k-point's error, which is probably smaller in the hybrids, PBEsol was also run on a 2×2×2 Monkhorst–Pack mesh. The contact term includes VASP's perturbative term for the core's polarisation at B and C, which VASP finds with a GGA's potential in every method. It leaves out the frozen core's polarisation at Si. The calculation is scalar-relativistic, with no spin–orbit coupling, and so has no g shift and no orbital term. It has no vibrations either. Nuclear spins, moments and abundances are from EasySpin's table, after Stone (IAEA INDC(NDS)-0658 and 0650).", "lab_check": "For nuclei other than transition-metal guests' own, the method passed its check against 73 measured couplings of 45 centres: HSE06's median error in a coupling's size was 7%, with 65 within 30%. DD-PBE0's was 7%, r²SCAN's 10% and PBEsol's 19%. HSE06's median error in 16 measured quadrupole couplings' sizes was 8%, and 58 of 71 centres had the point group of their source's model. Signs weren't checked, and many of the measured values were read from abstracts or from others' tables. Another 8 measured centres have no finished calculation.", "known_error": "In tests in HSE06 on a few centres, the largest coupling of the atom with the most spin changed by up to 7% in a cell twice as large (5 centres, in SiC, AlN, Si₃N₄ and HfO₂), by up to 3% with a higher cutoff and finer grids (9 centres), and by under 1% when relaxed further (10). In the first two of those tests, weaker couplings changed by up to 11% and 6%. All of those were at the Γ point. For five more centres in smaller cells of InGaZnO₄, In₂O₃ and ZnO, three of them at a mean-value point, the higher cutoff and finer grids changed none by over 4%. In narrower gaps the spin reaches further, and the errors are larger: for Se⁺ in Si, in PBEsol, 512 sites on a mesh changed the nearest Si's coupling by about 20%, and a weaker one by over a factor of two. Each PAW file was tested on a few small radicals or free ions, against all-electron X2C in PySCF in the same functional, with the coupling's operator by our own code. Each isotope below has VASP's error in a for the worst test with s-like spin, and for the worst with pure p or d spin, whose a comes from polarisation alone, where there was such a test. Those errors are percentages of the all-electron HSE06 value, and a positive one lies on the side away from zero. With p or d spin, much of r²SCAN's and PBEsol's difference from HSE06 in a is this error in the core's treatment, so b and the atoms' spins compare the functionals more fairly. The field gradients weren't tested in that way. Quadrupole couplings of B, Zn, Ga, Ge and In may be somewhat off. Searching 61 defects again, with three times the random moves, found a lower state at 7 of their 183 stable charges (4%).", "definitions": "Couplings are for H = S·A·I, with the state's whole spin S, and include the sign of the isotope's magnetic moment. The isotropic part a is the contact term. The axial part b is half of the dipolar principal value of largest size, so an axial tensor has a + 2b along its axis and a − b across it. At g = 2, 28.0 MHz splits a line by 1 mT. Vzz is the electric field gradient's principal value of largest size, and η is |Vxx − Vyy|/|Vzz|. In the methods other than HSE06, b and Vzz are from the principal values whose axes lie nearest to HSE06's. An atom's spin is the net spin, in electrons, of all the space that is nearer to it than to any other atom, so a vacancy's is shared among its neighbours. The parts by angular momentum are those within its PAW sphere, which misses much of a diffuse orbital and can take in some of a neighbour's. Places are in Å from the defect's middle. They and the axes are in the Cartesian frame of the primitive cell below. A small v is a vacancy.", "notes": ["In the search this charge was never the lowest, at any Fermi level in the gap, so it would be seen only out of equilibrium, as after light or irradiation.", "In HSE06 18% of the net spin lies on the half of the cell's atoms that are furthest from the defect and from its main spins, so its couplings probably depend on the cell's size.", "The quadrupole coupling of Be may be somewhat too large, through its PAW file.", "In r²SCAN the a of Be is a little rough. "], "structure_in_HSE06": {"in_words": "One B lies on a 4-fold site of C, with 3 Si at 1.93 to 1.96 Å and 1 Be at 2.44 Å. One Be lies 0.39 Å from a 4-fold site of Si, with 3 C at 1.77 to 1.82 Å. Those two atoms are 2.44 Å apart.", "atoms_as_element_x_y_z_spin": ["B 0.00 -1.14 -0.44 0.14", "Be 0.00 1.14 0.44 0.01", "C 0.00 0.78 2.18 0.02", "C 1.54 1.66 -0.36 0.08", "C -1.54 1.66 -0.37 0.08", "Si 0.00 -0.96 -2.36 0.00", "Si -1.63 -1.90 0.34 0.03", "Si 1.63 -1.89 0.35 0.03"]}, "spin_on_all_atoms_by_element": {"HSE06": {"B": 0.14, "Be": 0.01, "C": 0.77, "Si": 0.08}, "DD-PBE0": {"B": 0.13, "Be": 0.01, "C": 0.77, "Si": 0.09}, "r²SCAN": {"B": 0.12, "Be": 0.01, "C": 0.8, "Si": 0.07}, "PBEsol": {"B": 0.11, "Be": 0.01, "C": 0.75, "Si": 0.12}, "PBEsol on the mesh": {"B": 0.13, "Be": 0.02, "C": 0.71, "Si": 0.14}}, "isotopes": {"¹¹B": {"I": "3/2", "γ/2π_MHz/T": 13.663, "Q_barn": 0.04059, "natural_abundance_percent": 80.1, "tests_on_radicals": {"with s-like spin": {"all_electron_a_in_HSE06_MHz": 375, "VASP's_error_percent": {"HSE06": 1, "r²SCAN": 2, "PBEsol": 4}}, "with pure p spin": {"all_electron_a_in_HSE06_MHz": -22.0, "VASP's_error_percent": {"HSE06": 99, "r²SCAN": -81, "PBEsol": 5}}, "VASP's_error_in_b_in_HSE06_percent": 2}}, "⁹Be": {"I": "3/2", "γ/2π_MHz/T": -5.983, "Q_barn": 0.0529, "natural_abundance_percent": 100.0, "tests_on_radicals": {"with s-like spin": {"all_electron_a_in_HSE06_MHz": -180, "VASP's_error_percent": {"HSE06": 0, "r²SCAN": -8, "PBEsol": 1}}, "VASP's_error_in_b_in_HSE06_percent": -4}}, "¹³C": {"I": "1/2", "γ/2π_MHz/T": 10.708, "natural_abundance_percent": 1.07, "tests_on_radicals": {"with s-like spin": {"all_electron_a_in_HSE06_MHz": 288, "VASP's_error_percent": {"HSE06": 1, "r²SCAN": 9, "PBEsol": 5}}, "with pure p spin": {"all_electron_a_in_HSE06_MHz": 83.2, "VASP's_error_percent": {"HSE06": 5, "r²SCAN": 40, "PBEsol": 19}}, "VASP's_error_in_b_in_HSE06_percent": 3}}, "²⁹Si": {"I": "1/2", "γ/2π_MHz/T": -8.465, "natural_abundance_percent": 4.6832, "tests_on_radicals": {"with s-like spin": {"all_electron_a_in_HSE06_MHz": -416, "VASP's_error_percent": {"HSE06": 1, "r²SCAN": -5, "PBEsol": 2}}, "with pure p spin": {"all_electron_a_in_HSE06_MHz": -145, "VASP's_error_percent": {"HSE06": 3, "r²SCAN": -15, "PBEsol": 8}}, "VASP's_error_in_b_in_HSE06_percent": -1}}}, "about_the_shells": "No symmetry was imposed on the runs. The approximate point group has those of the crystal's operations that keep the nearby atoms within 0.07 Å (0.2 Å in a flexible network, if its bonds match), and the main spins and their couplings within 15%, in HSE06 or on a mesh if one was run. Spins and tensors are averaged over it, since the supercell and its k-point often have less symmetry than the defect. Where they split like nuclei by more than that, the group found is too low. A shell is the nuclei of one element that lie about as far from the defect's middle and whose principal values match within about 5% of the largest, by symmetry or by chance. Its values are their mean, and its place, neighbours and axis are those of one of them. Only the defect's own atoms, those with the most spin and the most strongly coupled are given, and none that lies nearly as close to the defect's image in the next cell. The values are for one frozen structure, whose spin can be gathered on fewer atoms than ESR finds. A real centre that hops or tunnels between like distortions shows their average, and one on another of the host's sites may differ.", "approximate_point_group": "Cs", "shells": [{"nucleus": "¹¹B", "count": 1, "role": "the defect's own and the one with the most spin in HSE06", "place_Å": "0.00 -1.14 -0.44", "neighbours": "3 Si at 1.93 to 1.96 Å", "spin_on_each_atom": {"HSE06": 0.139, "DD-PBE0": 0.127, "r²SCAN": 0.118, "PBEsol": 0.109, "PBEsol on the mesh": 0.131}, "spin_in_its_sphere_in_HSE06": {"s": 0.004, "p": 0.09}, "isotropic_a_MHz": {"DD-PBE0": 0.05, "r²SCAN": 9.12, "PBEsol": 2.27, "PBEsol on the mesh": 3.14}, "core's_part_of_a_in_HSE06_MHz": -15.9, "axial_b_MHz": {"HSE06": 12.2, "DD-PBE0": 10.9, "r²SCAN": 10.1, "PBEsol": 8.57, "PBEsol on the mesh": 9.74}, "principal_values_in_HSE06_MHz": [24.2, -13.8, -11.0], "axis_of_b_in_HSE06": "1.00 0.00 0.00", "quadrupole_coupling_eQVzz/h_MHz": {"HSE06": 5.25, "DD-PBE0": 5.12, "r²SCAN": 5.14, "PBEsol": 4.73, "PBEsol on the mesh": 4.76}, "η_in_HSE06": 0.31}, {"nucleus": "⁹Be", "count": 1, "role": "the defect's own", "place_Å": "0.00 1.14 0.44", "from_the_nearest_atom_with_the_most_spin_Å": 2.44, "neighbours": "3 C at 1.77 to 1.82 Å", "spin_on_each_atom": {"HSE06": 0.014, "DD-PBE0": 0.014, "r²SCAN": 0.013, "PBEsol": 0.014, "PBEsol on the mesh": 0.018}, "spin_in_its_sphere_in_HSE06": {"s": -0.001, "p": 0.013}, "isotropic_a_MHz": {"HSE06": 1.93, "DD-PBE0": 1.46, "r²SCAN": 1.68, "PBEsol": 0.81, "PBEsol on the mesh": 0.76}, "axial_b_MHz": {"HSE06": -0.67, "DD-PBE0": -0.6, "r²SCAN": -0.53, "PBEsol": -0.46, "PBEsol on the mesh": -0.53}, "principal_values_in_HSE06_MHz": [2.81, 2.39, 0.59], "axis_of_b_in_HSE06": "1.00 0.00 0.00", "quadrupole_coupling_eQVzz/h_MHz": {"HSE06": 2.07, "DD-PBE0": 2.04, "r²SCAN": 1.99, "PBEsol": 1.94, "PBEsol on the mesh": 1.95}, "η_in_HSE06": 0.27}, {"nucleus": "¹³C", "count": 2, "place_Å": "-1.54 1.66 -0.37", "from_the_nearest_atom_with_the_most_spin_Å": 3.19, "neighbours": "1 Be at 1.82 Å and 3 Si at 1.86 to 1.88 Å", "spin_on_each_atom": {"HSE06": 0.08, "DD-PBE0": 0.072, "r²SCAN": 0.067, "PBEsol": 0.057, "PBEsol on the mesh": 0.063}, "spin_in_its_sphere_in_HSE06": {"s": 0.003, "p": 0.048}, "isotropic_a_MHz": {"HSE06": 10.4, "DD-PBE0": 8.53, "r²SCAN": 12.0, "PBEsol": 5.95, "PBEsol on the mesh": 7.53}, "core's_part_of_a_in_HSE06_MHz": -9.88, "axial_b_MHz": {"HSE06": 8.53, "DD-PBE0": 7.7, "r²SCAN": 7.13, "PBEsol": 5.93, "PBEsol on the mesh": 6.36}, "principal_values_in_HSE06_MHz": [27.5, 2.03, 1.73], "axis_of_b_in_HSE06": "0.92 -0.37 0.09"}, {"nucleus": "¹³C", "count": 2, "place_Å": "3.11 -0.99 -0.35", "from_the_nearest_atom_with_the_most_spin_Å": 3.12, "neighbours": "4 Si at 1.87 to 1.90 Å", "spin_on_each_atom": {"HSE06": 0.04, "DD-PBE0": 0.038, "r²SCAN": 0.037, "PBEsol": 0.033, "PBEsol on the mesh": 0.036}, "spin_in_its_sphere_in_HSE06": {"s": 0.001, "p": 0.025}, "isotropic_a_MHz": {"HSE06": 3.32, "DD-PBE0": 2.66, "r²SCAN": 5.87, "PBEsol": 2.13, "PBEsol on the mesh": 2.89}, "core's_part_of_a_in_HSE06_MHz": -5.26, "axial_b_MHz": {"HSE06": 4.62, "DD-PBE0": 4.32, "r²SCAN": 4.23, "PBEsol": 3.71, "PBEsol on the mesh": 3.89}, "principal_values_in_HSE06_MHz": [12.6, -1.4, -1.22], "axis_of_b_in_HSE06": "1.00 0.09 0.03"}, {"nucleus": "²⁹Si", "count": 2, "place_Å": "3.05 0.79 0.28", "from_the_nearest_atom_with_the_most_spin_Å": 3.68, "neighbours": "4 C at 1.86 to 1.90 Å", "spin_on_each_atom": {"HSE06": 0.001, "DD-PBE0": 0.002, "r²SCAN": 0.001, "PBEsol": 0.003, "PBEsol on the mesh": 0.003}, "spin_in_its_sphere_in_HSE06": {"s": -0.001, "d": 0.003}, "isotropic_a_MHz": {"HSE06": 10.9, "DD-PBE0": 9.02, "r²SCAN": 9.09, "PBEsol": 5.42, "PBEsol on the mesh": 5.38}, "axial_b_MHz": {"HSE06": -0.63, "DD-PBE0": -0.61, "r²SCAN": -0.56, "PBEsol": -0.54, "PBEsol on the mesh": -0.59}, "principal_values_in_HSE06_MHz": [11.7, 11.5, 9.67], "axis_of_b_in_HSE06": "0.89 -0.42 0.16"}, {"nucleus": "²⁹Si", "count": 2, "place_Å": "-1.63 -1.90 0.34", "from_the_nearest_atom_with_the_most_spin_Å": 1.96, "neighbours": "3 C at 1.87 to 1.90 Å and 1 B at 1.96 Å", "spin_on_each_atom": {"HSE06": 0.029, "DD-PBE0": 0.027, "r²SCAN": 0.023, "PBEsol": 0.025, "PBEsol on the mesh": 0.03}, "spin_in_its_sphere_in_HSE06": {"p": 0.018, "d": 0.007}, "isotropic_a_MHz": {"HSE06": 3.95, "DD-PBE0": 1.25, "r²SCAN": -0.86, "PBEsol": -4.64, "PBEsol on the mesh": -6.26}, "axial_b_MHz": {"HSE06": -7.22, "DD-PBE0": -6.47, "r²SCAN": -5.64, "PBEsol": -5.28, "PBEsol on the mesh": -6.46}, "principal_values_in_HSE06_MHz": [11.6, 10.8, -10.5], "axis_of_b_in_HSE06": "0.86 0.43 -0.26"}, {"nucleus": "¹³C", "count": 2, "place_Å": "-1.54 -3.66 -0.36", "from_the_nearest_atom_with_the_most_spin_Å": 2.95, "neighbours": "4 Si at 1.89 to 1.90 Å", "spin_on_each_atom": {"HSE06": 0.033, "DD-PBE0": 0.03, "r²SCAN": 0.029, "PBEsol": 0.026, "PBEsol on the mesh": 0.024}, "spin_in_its_sphere_in_HSE06": {"s": 0.001, "p": 0.02}, "isotropic_a_MHz": {"HSE06": 3.82, "DD-PBE0": 3.29, "r²SCAN": 5.86, "PBEsol": 2.91, "PBEsol on the mesh": 3.9}, "core's_part_of_a_in_HSE06_MHz": -4.26, "axial_b_MHz": {"HSE06": 3.74, "DD-PBE0": 3.47, "r²SCAN": 3.31, "PBEsol": 2.9, "PBEsol on the mesh": 2.5}, "principal_values_in_HSE06_MHz": [11.3, 0.23, -0.08], "axis_of_b_in_HSE06": "0.84 0.55 -0.01"}, {"nucleus": "²⁹Si", "count": 1, "place_Å": "0.00 -0.96 -2.36", "from_the_nearest_atom_with_the_most_spin_Å": 1.93, "neighbours": "3 C at 1.87 to 1.90 Å and 1 B at 1.93 Å", "spin_on_each_atom": {"HSE06": 0.0, "DD-PBE0": 0.001, "r²SCAN": 0.0, "PBEsol": 0.003, "PBEsol on the mesh": 0.003}, "spin_in_its_sphere_in_HSE06": {"s": -0.001, "p": -0.003, "d": 0.003}, "isotropic_a_MHz": {"HSE06": 10.4, "DD-PBE0": 8.83, "r²SCAN": 10.2, "PBEsol": 6.61, "PBEsol on the mesh": 6.77}, "axial_b_MHz": {"HSE06": 0.32, "DD-PBE0": 0.28, "r²SCAN": 0.37, "PBEsol": 0.24, "PBEsol on the mesh": -0.05}, "principal_values_in_HSE06_MHz": [11.0, 10.1, 9.99], "axis_of_b_in_HSE06": "0.00 -0.05 1.00"}], "agreement_between_methods": {"about": "Each is against HSE06. The overlap is 1 − Σ|s − s′|/Σ(|s| + |s′|) over all atoms, and is 1 where their spins are the same. The counts and the mean are over the shells above that have a principal value of 5 MHz or more in HSE06, and the mean is of the changes' sizes, in the principal value whose axis lies nearest to that of HSE06's largest.", "DD-PBE0": {"overlap_of_the_atoms'_spins": 0.96, "shells_with_the_same_sign_of_a": "6 of 7", "same_strongest_shell": true, "mean_change_in_the_largest_principal_value_percent": 15}, "r²SCAN": {"overlap_of_the_atoms'_spins": 0.92, "shells_with_the_same_sign_of_a": "5 of 7", "same_strongest_shell": false, "mean_change_in_the_largest_principal_value_percent": 18}, "PBEsol": {"overlap_of_the_atoms'_spins": 0.87, "shells_with_the_same_sign_of_a": "5 of 7", "same_strongest_shell": false, "mean_change_in_the_largest_principal_value_percent": 40}}, "host_crystal": {"space_group": "P6_3mc", "primitive_cell_Å": ["3.0779 0.0000 0.0000", "-1.5390 2.6655 0.0000", "0.0000 0.0000 10.0772"], "supercell_matrix": [[0, 4, 0], [2, -1, -1], [-5, -2, 0]], "nearest_image_Å": 12.3}, "run_times": ["a rough start in PBEsol or PBEsol+U, an HSE06 relaxation, and the couplings in HSE06 and then in the three other methods, and in PBEsol on a mesh, in VASP (160 atoms): 9,897 s on 16 vCPUs (AMD EPYC)."]}